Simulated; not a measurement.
{"formula": "Sr2CaAsN", "space_group": "Imma", "property": "lattice thermal conductivity", "of": {"temperature_K": 300}, "method": {"name": "harmonic phonons by finite displacements in r²SCAN+rVV10", "program": "Our DFT code for the forces and phonopy 4.13 for the interpolation, with our own scripts for the force constants and sums", "known_error": "In our tests of r²SCAN, 11 of 136 crystals with a measured structure had an imaginary mode, and in 7 crystals whose lowest mode was at 20i to 73i cm⁻¹, VASP's lay within 9 cm⁻¹ of it."}, "caution": "Some of these results are doubtful; see the notes after them.", "values": {"conductivity_W_per_m_K": null}, "structure": {"cell": {"a": 7.134, "b": 9.409, "c": 7.241}, "sites": [["Sr", "8g", 0.25, 0.0302, 0.25], ["Ca", "4e", 0, 0.25, 0.9323], ["As", "4e", 0, 0.25, 0.516], ["N", "4a", 0, 0, 0]], "relaxed_in": "r²SCAN+rVV10", "starting_structure": "a calculated one, made by putting other elements into a structure from the Materials Project or the Crystallography Open Database and relaxing it with the learned potential PET-OMat"}, "ground_state": {"method": "r²SCAN+rVV10", "program": "our DFT code", "energy_above_hull_meV_per_atom": 16, "magnetic_order": "none"}, "notes_on_the_results": {"notes": ["No conductivity was calculated, since the Boltzmann equation needs every phonon to be real.", "There are imaginary modes at 3 of the 5 wavevectors that were calculated. The lowest calculated mode is 44i cm⁻¹ at Γ. It has 47% of its kinetic energy on Ca, 40% on Sr and 14% on As. Ca moves furthest. So the crystal would distort at 0 K, unless zero-point motion prevents it. Heat can make such a structure stable, which harmonic phonons can't show.", "The remaining notes are on the crystal's structure and ground state.", "At its size, the gap in r²SCAN+rVV10 is typically 20 to 40% too narrow, by our tests, and can be under half the real one."]}, "run_times": {"this_property": ["Our DFT code, r²SCAN+rVV10 single point (10 atoms, 6×6×6 k-mesh): 20 s on 4 vCPUs (AMD EPYC).", "Our DFT code, r²SCAN+rVV10 single point, 45 runs: from 13 s (10 atoms, 6×6×6 k-mesh) to 42 s (20 atoms, 108 k-points) on 16 vCPUs (AMD EPYC), summing to 21 min.", "Our DFT code, r²SCAN DFPT permittivity and Born charges with their ground state (10 atoms, 192 k-points, further k-points of its own for the field's response): 6.1 min on 4 vCPUs (Intel Xeon Platinum 8259CL).", "phonopy, phonon spectrum and thermal properties from given force constants (10 atoms): 3 s on 4 vCPUs (AMD EPYC).", "phonopy, phonon density of states from given force constants (10 atoms): 2 s on 4 vCPUs (AMD EPYC).", "Together these used 6.0 vCPU-hours."]}}